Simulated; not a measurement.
{"formula": "Nb3Sb2Te5", "space_group": "I-43m", "property": "point defect", "of": {"defect": "N on Te's site", "site": ["Te", "12d", 0.25, 0.5, 0]}, "method": {"name": "HSE06 supercell at one k-point, with the atoms held where r²SCAN left them after a search in PBEsol, and corrected for its size", "program": "VASP 6.6.1, with our DFT code for the band gap and the permittivities, our DFT code for the search for higher spins, and pydefect 0.10.1 for the correction", "known_error": "Only two deep acceptors' levels were checked, which were 0.06 and 0.13 eV deeper than measured."}, "notes": ["Only the nearest neighbours are listed, so longer bonds may be left out."], "caution": "Some of these results are doubtful; see the notes after them.", "values": {"host_band_gap_eV": 1.25, "stable_charges": null, "transition_levels": [{"charges": "+1/0", "above_valence_band_eV": null, "below_conduction_band_eV": null}, {"charges": "0/-1", "above_valence_band_eV": 0.84, "below_conduction_band_eV": 0.4}]}, "structure": {"cell": {"a": 9.892}, "sites": [["Nb", "12e", 0.3429, 0, 0], ["Sb", "8c", 0.1659, 0.1659, 0.1659], ["Te", "8c", 0.3368, 0.3368, 0.3368], ["Te", "12d", 0.25, 0.5, 0]], "relaxed_in": "r²SCAN", "starting_structure": "a calculated one from the Materials Project"}, "ground_state": {"method": "r²SCAN", "program": "our DFT code", "energy_above_hull_meV_per_atom": 6, "magnetic_order": "none"}, "notes_on_the_results": {"notes": ["Charges from +3 to −1 were calculated, in a supercell of 60 atoms whose images lie 9.9 Å apart. There, at one mean-value k-point, away from Γ, VASP relaxed 15 defect structures with PBEsol, and then, with r²SCAN, the best at each charge that the defect held. A relaxation stops, often at its first step in the second functional, once it is predicted to gain under 4 meV more in the first or 8 meV in the second, and that gain is counted. One that runs out of steps may have up to 50 meV left. The size correction (after Kumagai and Oba) uses a static permittivity of 24. Of two sites it is on the one that is lowest at a charge of −1, by 0.81 eV in PBEsol. Its other charges were started only there, and on another site its levels may differ.", "VASP then ran HSE06 on three of the defect's structures and on the perfect cell, with the atoms held. Those are the states that were stable in r²SCAN or might become so, and the hybrid hasn't tested any other charge. The valence-band top is the perfect cell's highest level, moved by r²SCAN's step from its k-point to the true top, and the gap of 1.2 eV is HSE06's by our DFT code. These values leave out spin–orbit coupling, which narrows the ground state's gap by 0.08 eV.", "A carrier that is widely spread in r²SCAN isn't shown to be localised in the hybrid. In so small a cell its exchange with itself and the size correction then make its level too deep, so that isn't settled.", "The level (0/−1) lies 0.84 eV above the valence-band top and 0.40 eV below the conduction-band bottom.", "At a charge of −1, it has 2 Nb at 1.96 Å and 2 Te at 2.89 Å, where Te had 4 Nb at 2.92 Å and 4 Te at 3.50 Å (of which 2 Nb are now 4.03 Å away and 2 Te are now 4.29 Å away), and lies 1.2 Å off the site. At a charge of 0, with one unpaired electron and 59% of the atoms' spin on two Nb, it has 2 Nb at 1.94 Å and 2 Te at 2.87 Å, where Te had 4 Nb at 2.92 Å and 4 Te at 3.50 Å (of which 2 Nb are now 4.08 Å away and 2 Te are now 4.33 Å away), and lies 1.2 Å off the site. At a charge of +1, it has 2 Nb at 1.92 to 1.96 Å and 2 Te at 2.83 to 2.88 Å, where Te had 4 Nb at 2.92 Å and 4 Te at 3.50 Å (of which 2 Nb are now 4.09 Å away and 2 Te are now 4.32 Å away), and lies 1.2 Å off the site.", "Where a closed shell's last filled and first empty orbitals lay close in energy and were at least partly localised, our DFT code relaxed it in r²SCAN both without spin and as a triplet. For the charge of +1, where they lay 0.22 eV apart, the triplet was then relaxed in VASP too, and there it lies 0.16 eV lower than the closed shell once the spread carriers have moved with the band edges (0.04 eV higher before), and so takes its place. So the spin at +1 is unsure in r²SCAN. Our DFT code then ran HSE06 on both spins, each held at its own structure in r²SCAN. In HSE06 the triplet at +1 is 0.07 eV higher than the closed shell. That is too near for HSE06 to settle the spin. No state with opposed spins and no net moment was sought.", "With two or more holes, this defect may have a lower structure than the search found, since the atoms around it can then bond or move in more ways than were tried. So the values that this is likeliest to change aren't given, and the others are for the structures that were found.", "The remaining notes are on the crystal's structure and ground state.", "Without spin–orbit coupling, a narrow gap in r²SCAN of a compound of Sb, Te, Hg or Tl can be too wide as well as too narrow."]}, "run_times": {"this_property": ["Our DFT code, HSE06 single point with band energies (20 atoms, 32 k-points, bands at 4 k-points): 3.6 min on 16 vCPUs (AMD EPYC).", "Our DFT code, r²SCAN single point with band energies (20 atoms, 4×4×4 k-mesh, bands at 4 k-points): 28 s on 4 vCPUs (AMD EPYC).", "Our DFT code, r²SCAN DFPT Γ-point phonons, permittivity and Born charges with their ground state (20 atoms, 4×4×4 k-mesh, further k-points of its own for the field's response): 3.5 min on 16 vCPUs (AMD EPYC).", "pydefect, finite-size charge corrections, 22 runs: 2 to 4 s each on 4 vCPUs, summing to 52 s.", "Our DFT code, r²SCAN relaxation of a supercell's atoms, to compare its spins, 2 runs (60 atoms, 1 k-point): 83 s (3 steps) and 5.0 min (spin-polarised, 4 steps) on 4 vCPUs (Intel Xeon).", "Our DFT code, HSE06 single point of a supercell, to compare its spins, 2 runs (60 atoms, 1 k-point): 4.5 min and 25 min (spin-polarised) on 4 vCPUs (Intel Xeon).", "Its runs, timed or not, include those on the perfect crystal, and the semilocal search for the defect's structures."]}}